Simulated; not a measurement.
{"formula": "AuSe2Br", "space_group": "Cm", "property": "plasma frequency and Fermi velocity", "method": {"name": "r²SCAN+rVV10", "program": "The DFT code and BoltzTraP2 26.3.1", "known_error": "In our tests on 28 metals, its plasma frequencies missed the measured ones by 13% in the median and were mostly too high, most of all in the magnets Fe and FeSn, at 1.7 and 2.6 times the measured."}, "notes": ["BoltzTraP2 interpolated the bands from 1589 irreducible k-points. The sums over the Fermi surface are at 300 K, without spin–orbit coupling. The plasma frequency is Drude's, unscreened. All electrons are taken to have one mean free path λ, which isn't calculated. Correlations that make electrons heavier are left out."], "caution": "Some of these results are doubtful; see the notes after them.", "structure": {"cell": {"a": 12.409, "b": 3.737, "c": 4.46, "beta": 104.04}, "sites": [["Au", "2a", 0, 0, 0], ["Se", "2a", 0.4208, 0, 0.6306], ["Se", "2a", 0.5779, 0, 0.3639], ["Br", "2a", 0.244, 0, 0.9149]], "relaxed_in": "r²SCAN+rVV10", "starting_structure": "a calculated one from the Open Quantum Materials Database"}, "values": {"plasma_frequency_eV": 0.58, "rms_fermi_velocity_1e5_m_per_s": 2.7, "resistivity_times_mean_free_path_1e-16_ohm_m2": 460, "lowest_plasma_frequency_eV": 0.24, "highest_plasma_frequency_eV": 0.75, "resistivity_times_mean_free_path_along_best_axis_1e-16_ohm_m2": 328, "resistivity_times_mean_free_path_along_worst_axis_1e-16_ohm_m2": null}, "ground_state": {"method": "r²SCAN+rVV10", "program": "dft", "energy_above_hull_meV_per_atom": 23, "magnetic_order": "none"}, "notes_on_the_results": {"notes": ["The plasma frequency is 0.75 eV along b, 0.62 at 13° from the normal to the ab plane and 0.24 at 13° from a, with a root mean square of 0.58. On their own k-mesh, these sums have 0.044 states per eV and atom at the Fermi level.", "The resistivity times λ is 328 × 10⁻¹⁶ Ω m² along b, 340 at 13° from the normal to the ab plane and 1900 at 13° from a, with a harmonic mean of 460. A product of over 999 isn't given as a value, since it is only rough, and the k-mesh's noise can make it far too low.", "In this method it has few carriers, whose number rests on a slight overlap of the bands, so these figures are only rough.", "The remaining notes are on the crystal's structure and ground state.", "Another structure of this formula, one from Alexandria in space group Cmcm, lies 18 meV per atom below the crystal.", "The ground state's bands, in r²SCAN+rVV10, touch or overlap only slightly, and that functional can close a real gap."]}, "run_times": {"this_property": ["r²SCAN+rVV10 single point with band energies (4 atoms, 450 k-points, bands at 213 k-points): 35 s on 4 vCPUs (Intel Xeon).", "r²SCAN+rVV10 single point with band energies, 4 runs (4 atoms, 450 k-points): from 6 s (bands at 614 k-points) to 10 s (bands at 1,589 k-points) on 16 vCPUs (AMD EPYC), summing to 28 s.", "BoltzTraP2, band interpolation and Boltzmann transport, 3 runs (4 atoms, 2 bands): from 2 s (213 irreducible k-points) to 10 s (1,589 irreducible k-points) on 4 vCPUs, summing to 16 s.", "Together these used 11 vCPU-minutes."]}}